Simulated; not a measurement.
{"formula": "CaLa2ThN4", "space_group": "I4/mmm", "property": "Bader charges", "method": {"name": "r²SCAN, with Bader's analysis of the density", "program": "our DFT code", "known_error": "In our tests on over 100 crystals, our DFT code's and VASP's mean charges of an element differed by 0.01 e in the median, and by about 0.3 e at most, in perchlorates, where our DFT code's match a calculation with all the electrons."}, "notes": ["Sites are numbered by element in the order of the structure's list, and are given only where an element's atoms differ by 0.05 e or more.", "A Bader charge is not an oxidation state: in a salt it's usually smaller, and in an alloy it also counts how the atoms share the space.", "Our own script averages the atoms' charges, and gives any maximum of the density on a bond between two like atoms of a non-metal or metalloid to those atoms.", "The values leave out spin–orbit coupling.", "The remaining notes are on the crystal's structure and ground state.", "With spin–orbit coupling a gap in r²SCAN is usually too narrow, so it needn't be nearer the real one than the gap without."], "values": {"mean_charges_e": {"Ca": 1.46, "La": 1.82, "Th": 2.32, "N": -1.86}, "charges_of_unlike_sites_e": {"N1": -1.89, "N2": -1.83}, "mean_basin_volumes_Å3": {"Ca": 13.2, "La": 19.7, "Th": 19.5, "N": 17.5}}, "structure": {"cell": {"a": 5.153, "c": 10.711}, "sites": [["Ca", "2a", 0, 0, 0], ["La", "4d", 0, 0.5, 0.25], ["Th", "2b", 0, 0, 0.5], ["N", "4c", 0, 0.5, 0], ["N", "4e", 0, 0, 0.2746]], "relaxed_in": "r²SCAN", "starting_structure": "a calculated one from the Alexandria database"}, "ground_state": {"method": "r²SCAN", "program": "our DFT code", "energy_above_hull_meV_per_atom": 15, "magnetic_order": "none"}, "notes_on_the_results": {"notes": ["The remaining notes are on the crystal's structure and ground state.", "At its size, the gap in r²SCAN is typically 20 to 40% too narrow, by our tests, and can be under half the real one."]}, "run_times": {"this_property": ["Our DFT code, r²SCAN single point with Bader charges (8 atoms, 245 k-points): 15 s on 4 vCPUs (Intel Xeon)."]}}